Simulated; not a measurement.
{"formula": "C9H9Cl2NO", "space_group": "P-1", "property": "relaxed structure and formation energy", "method": {"name": "r²SCAN+rVV10", "program": "dft", "known_error": "On molecular and organic crystals with hydrogen in our tests, none with a Hubbard U, it put 14 formation energies 0.1 eV per atom below their measured enthalpies, and made volumes 5% too small, on average. Its competing phases and elements may have used any of our builds. Put on one zero, their energies agreed within 0.13 meV per atom in nine of ten, but about one magnetic run in fifty ended in another state."}, "notes": ["The hull is built from a list of measured and predicted phases of these elements, in the same method. Most of those were relaxed by a learned potential and then loosely by DFT, which in a few left the potential's cell as it was.", "The formation energy leaves out zero-point energy, which matters with so much hydrogen.", "The cohesive energy is relative to free atoms, and not to free molecules.", "An organic compound can lie far above the hull and still keep, since its bonds change only over high barriers.", "The groups are judged by their atoms' distances, and leave out bonds to metals.", "A label such as C1 counts that element's sites, in the structure's order.", "The formation energy is relative to graphite, H₂ molecules, O₂ molecules, N₂ molecules and Cl₂ molecules.", "Our list of phases has no other structure of this formula, so none was compared.", "In a crystal of molecules, the gap in r²SCAN+rVV10 was typically 35 to 45% narrower than by G₀W₀ in our tests."], "caution": "Some of these results are doubtful; see the notes after them.", "structure": {"cell": {"a": 6.762, "b": 7.48, "c": 10.297, "alpha": 84.16, "beta": 68.31, "gamma": 77.69}, "sites": [["C", "2i", 0.0554, 0.2796, 0.4635], ["C", "2i", 0.1622, 0.7543, 0.68], ["C", "2i", 0.1775, 0.5866, 0.7513], ["C", "2i", 0.1942, 0.9093, 0.7277], ["C", "2i", 0.2175, 0.5777, 0.8749], ["C", "2i", 0.2415, 0.3054, 0.3313], ["C", "2i", 0.2409, 0.9016, 0.8492], ["C", "2i", 0.2478, 0.7335, 0.9221], ["C", "2i", 0.2872, 0.0661, 0.8953], ["H", "2i", 0.1572, 0.4666, 0.7102], ["H", "2i", 0.1925, 0.0942, 1.0053], ["H", "2i", 0.1824, 1.038, 0.6695], ["H", "2i", 0.2563, 0.2216, 0.2465], ["H", "2i", 0.2191, 0.4491, 0.2979], ["H", "2i", 0.2277, 0.4506, 0.9345], ["H", "2i", 0.2515, 0.1856, 0.832], ["H", "2i", 0.3876, 0.2717, 0.357], ["H", "2i", 0.4579, 0.0454, 0.8838], ["O", "2i", 0.0591, 0.295, 0.5795], ["N", "2i", 0.1182, 0.7679, 0.5542], ["Cl", "2i", 0.292, 0.7178, 0.0789], ["Cl", "2i", 0.3321, 0.8028, 0.4033]], "relaxed_in": "r²SCAN+rVV10", "before_relaxation": {"source": "a measured one from the Crystallography Open Database", "space_group": "P-1", "cell": {"a": 7.034, "b": 7.673, "c": 10.57, "alpha": 83.42, "beta": 70.6, "gamma": 82.08}, "sites": [["C", "2i", 0.0383, 0.2677, 0.4703], ["C", "2i", 0.1804, 0.7312, 0.6761], ["C", "2i", 0.1894, 0.5675, 0.7487], ["C", "2i", 0.2072, 0.8844, 0.7238], ["C", "2i", 0.2254, 0.5627, 0.872], ["C", "2i", 0.2287, 0.2505, 0.3443], ["C", "2i", 0.2444, 0.8819, 0.847], ["C", "2i", 0.2506, 0.718, 0.9188], ["C", "2i", 0.2748, 0.0521, 0.8983], ["H", "2i", 0.172, 0.4652, 0.7163], ["H", "2i", 0.1869, 0.0627, 0.9892], ["H", "2i", 0.2003, 0.9911, 0.6732], ["H", "2i", 0.2275, 0.1485, 0.2998], ["H", "2i", 0.2286, 0.3541, 0.2841], ["H", "2i", 0.2324, 0.456, 0.9225], ["H", "2i", 0.2434, 0.1518, 0.8423], ["H", "2i", 0.3481, 0.2382, 0.3708], ["H", "2i", 0.4132, 0.048, 0.8954], ["O", "2i", 0.0488, 0.2771, 0.5824], ["N", "2i", 0.1424, 0.738, 0.5488], ["Cl", "2i", 0.2906, 0.705, 0.0746], ["Cl", "2i", 0.3555, 0.7172, 0.4118]]}}, "values": {"formation_energy_eV_per_atom": -0.143, "energy_above_hull_meV_per_atom": 299, "cohesive_energy_eV_per_atom": 4.72, "band_gap_eV": 3.33, "gap_is_direct": true, "least_direct_gap_eV": 3.33, "density_g_per_cm3": 1.53, "volume_Å3_per_atom": 10.74, "magnetic_order": "none", "covalent_groups_of_non_metals_per_formula_unit": {"C9H9Cl2NO": 1}, "dimensions_of_bonding": 0, "is_polar": false, "nearest_neighbours_Å": {"C–H": 1.08, "C–O": 1.22, "C–N": 1.37, "C–C": 1.39, "N–Cl": 1.73, "C–Cl": 1.74}, "neighbours": {"C1": "1 O at 1.22 Å, 1 N at 1.37 Å and 1 C at 1.50 Å", "C2": "2 C at 1.39 Å and 1 N at 1.42 Å", "C3, C4 and C5": "1 H at 1.08 Å and 2 C at 1.39 Å (C–C–C 119 to 121°)", "C6 and C9": "3 H at 1.09 Å and 1 C at 1.49 to 1.50 Å", "C7": "3 C (1 at 1.39, 1 at 1.40 and 1 at 1.49 Å)", "C8": "2 C at 1.39 and 1.40 Å (122° apart) and 1 Cl at 1.74 Å", "H1, H2, H3, H4, H5, H6, H7, H8 and H9": "1 C at 1.08 to 1.09 Å", "O": "1 C at 1.22 Å", "N": "2 C at 1.37 and 1.42 Å (127° apart) and 1 Cl at 1.73 Å", "Cl1": "1 C at 1.74 Å", "Cl2": "1 N at 1.73 Å"}, "lowest_mixture_of_other_formulas": [{"formula": "C", "share_of_atoms": 0.386}, {"formula": "NH4Cl", "space_group": "P-43m", "share_of_atoms": 0.273, "formation_energy_eV_per_atom": -0.706, "structure_is_from": "the Materials Project"}, {"formula": "(H3O)Cl", "space_group": "R3m", "share_of_atoms": 0.227, "formation_energy_eV_per_atom": -0.969, "structure_is_from": "the Materials Project"}, {"formula": "CH4", "space_group": "I-43m", "share_of_atoms": 0.114, "formation_energy_eV_per_atom": -0.258, "structure_is_from": "the Materials Project"}], "energy_above_that_mixture_meV_per_atom": 299}, "measured": ["Measured at an unlisted temperature: a = 7.034 Å, b = 7.673 Å, c = 10.570 Å, α = 83.42°, β = 70.60° and γ = 82.08° (Naumov et al., The journal of physical chemistry. A, 2011; COD 1501729). The relaxed volume is 11.1% smaller. In the measured cell, the relaxed fractional coordinates put the farthest atom 0.75 Å from its measured place.", "Measured: volume 12.08 Å³/atom (293 K, diffraction)."], "notes_on_the_results": {"notes": ["DFT reaches this structure both by itself and after a learned potential has taken the relaxation's first steps. No distortion of lower symmetry was looked for, except any that an order of spins or orbitals brings, so the crystal may be unstable against one.", "The crystal's relaxation moved far from the starting structure.", "Its volume ends 11% smaller than in the measured structure from which it began. The calculation leaves out thermal and zero-point expansion.", "The strongest bonds, judged by their lengths, form separate C₉H₉ONCl₂ groups, and the shortest contact between those is H–O at 2.19 Å. Between atoms other than H it is C–O at 3.14 Å.", "No moments survive from a start with parallel spins.", "The band gap is direct, at the zone-boundary point k = (0, 0, 0.5). Here k is in the reciprocal axes of the conventional cell."]}, "run_times": {"relaxation_and_ground_state": ["The learned potential PET-MAD, first guess at the structure, which DFT may not use (44 atoms): 23 s on 4 vCPUs (Intel Xeon).", "r²SCAN+rVV10 single point, 2 runs (44 atoms, 18 k-points, spin-polarised): 10 to 11 s each on 16 vCPUs (AMD EPYC).", "r²SCAN+rVV10 relaxation, 5 runs (44 atoms): from 10 s (24 k-points, 2 steps) to 41 s (12 k-points, 17 steps) on 16 vCPUs (AMD EPYC), summing to 1.7 min.", "r²SCAN+rVV10 single point with band energies, 2 runs (44 atoms, 24 k-points): 7 s (bands at 7 k-points) and 18 s (bands at 92 k-points) on 16 vCPUs (AMD EPYC).", "Together these used 41 vCPU-minutes."]}}